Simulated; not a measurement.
{"formula": "Fe2Pd5Pt2", "space_group": "C2/m", "property": "relaxed structure and formation energy", "method": {"name": "r²SCAN", "program": "dft", "known_error": "On magnetic metals in our tests, it missed measured formation enthalpies by 0.08 eV per atom and volumes by 2% on average. Its competing phases and elements may have used any of our builds. Put on one zero, their energies agreed within 0.13 meV per atom in nine of ten, but about one magnetic run in fifty ended in another state."}, "notes": ["A learned potential took the relaxation's first steps, and DFT finished it. No distortion of lower symmetry was looked for, except any that an order of spins or orbitals brings, so the crystal may be unstable against one.", "The values with spin–orbit coupling rest on a further run, with no atom moved and the spins started along c. All the others leave it out.", "The hull is built from a list of measured and predicted phases of these elements, in the same method. Most of those were relaxed by a learned potential and then loosely by DFT, which in a few left the potential's cell as it was.", "In our tests the cohesive energies of 22 transition metals missed by 0.4 eV per atom on average, and a compound carries its elements' errors in proportion.", "The states at the Fermi level are averaged over about 0.1 eV.", "A label such as Pd1 counts that element's sites, in the structure's order.", "The formation energy is relative to ferromagnetic bcc Fe, fcc Pd (ferromagnetic in r²SCAN, unlike the real metal; the moments lower that metal by about 10 meV per Pd atom) and fcc Pt.", "Our list of phases has no other structure of this formula, so none was compared.", "r²SCAN puts the magnetic metals Cr, Fe and Co too low in energy beside many of their compounds, so one that has been made can seem unstable, most of all where that element is among its competing phases. In our tests, the formation energies of CoSb, Co₂P, Zr₂Co, HfCo₂, FeGe, FeSi and Cr₃Si lay about 0.1 to 0.2 eV per atom above measured ones, but those of Pt's alloys with Cr or Fe (CrPt₃, FePt, FePt₃ and Fe₃Pt) lay about as far below.", "r²SCAN can give a metal moments that are too large, or that the real one lacks, and can choose the wrong order."], "structure": {"cell": {"a": 8.727, "b": 3.79, "c": 8.307, "beta": 107.65}, "sites": [["Fe", "4i", 0.0015, 0, 0.6719], ["Pd", "2a", 0, 0, 0], ["Pd", "4i", 0.3352, 0, 0.1167], ["Pd", "4i", 0.3392, 0, 0.4453], ["Pt", "4i", 0.3375, 0, 0.7727]], "relaxed_in": "r²SCAN", "before_relaxation": {"source": "a calculated one from the Alexandria database", "space_group": "C2/m", "cell": {"a": 8.778, "b": 3.845, "c": 8.331, "beta": 107.9}, "sites": [["Fe", "4i", 0.001, 0, 0.6704], ["Pd", "2a", 0, 0, 0], ["Pd", "4i", 0.3361, 0, 0.1168], ["Pd", "4i", 0.3387, 0, 0.4456], ["Pt", "4i", 0.3359, 0, 0.773]]}}, "values": {"formation_energy_eV_per_atom": -0.173, "energy_above_hull_meV_per_atom": 25, "cohesive_energy_eV_per_atom": 4.75, "band_gap_eV": 0.0, "states_at_fermi_level_per_eV_per_atom": 0.61, "unenhanced_sommerfeld_coefficient_mJ_per_K2_per_mol_of_atoms": 1.43, "density_g_per_cm3": 13.12, "volume_Å3_per_atom": 14.55, "magnetic_order": "ferromagnetic", "kind_of_order_is_decided_in_this_method": true, "net_moment_μB_per_formula_unit": 8.95, "formation_energy_with_spin_orbit_eV_per_atom": -0.166, "band_gap_with_spin_orbit_eV": 0.0, "states_at_fermi_level_with_spin_orbit_per_eV_per_atom": 0.64, "dimensions_of_bonding": 3, "is_polar": false, "nearest_neighbours_Å": {"Fe–Pt": 2.66, "Fe–Pd": 2.68, "Pd–Pd": 2.68}, "neighbours": {"Fe": "3 Pt (2 at 2.66 and 1 at 2.79 Å), 8 Pd at 2.68 to 2.83 Å and 1 Fe at 2.85 Å [cuboctahedron]", "Pd1": "6 Pd (4 at 2.73 and 2 at 2.79 Å), 2 Fe at 2.73 Å and 4 Pt at 2.75 Å [cuboctahedron]", "Pd2": "2 Fe at 2.68 Å, 6 Pd at 2.72 to 2.80 Å and 4 Pt (1 at 2.72, 2 at 2.75 and 1 at 2.86 Å) [cuboctahedron]", "Pd3": "4 Pd (1 at 2.68, 1 at 2.72 and 2 at 2.77 Å), 5 Fe (2 at 2.70, 2 at 2.74 and 1 at 2.83 Å) and 3 Pt (1 at 2.72 and 2 at 2.75 Å) [cuboctahedron]", "Pt": "3 Fe (2 at 2.66 and 1 at 2.79 Å) and 9 Pd (2 at 2.72, 6 at 2.75 and 1 at 2.86 Å) [cuboctahedron]"}, "shortest_distances_of_other_pairs_Å": {"Pt–Pt": 3.79}, "lowest_mixture_of_other_formulas": [{"formula": "FePdPt2", "space_group": "P4/mmm", "share_of_atoms": 0.444, "formation_energy_eV_per_atom": -0.261, "structure_is_by_analogy": true}, {"formula": "Fe2Pd7", "space_group": "Fmmm", "share_of_atoms": 0.333, "formation_energy_eV_per_atom": -0.157, "structure_is_by_analogy": true}, {"formula": "FePd5", "space_group": "Cmmm", "share_of_atoms": 0.222, "formation_energy_eV_per_atom": -0.135, "structure_is_from": "Alexandria"}], "energy_above_that_mixture_meV_per_atom": 25}, "run_times": {"relaxation_and_ground_state": ["The learned potential PET-OMat, first guess at the structure, which DFT may not use (9 atoms): 7 s on 4 vCPUs (Intel Xeon).", "r²SCAN single point, 5 runs (9 atoms): from 19 s (72 k-points, spin-polarised) to 71 s (240 k-points, spin-polarised, light settings) on 4 vCPUs (Intel Xeon), summing to 3.2 min.", "r²SCAN single point, 17 runs (spin-polarised): from 9 s (18 atoms, 150 k-points, light settings) to 81 s (36 atoms, 72 k-points, light settings) on 16 vCPUs, summing to 8.3 min.", "r²SCAN relaxation, 2 runs (spin-polarised): 12 s (9 atoms, 300 k-points, 5 steps) and 87 s (18 atoms, 160 k-points, 4 steps) on 16 vCPUs.", "r²SCAN single point with band energies (9 atoms, 675 k-points, bands at 467 k-points, spin-polarised): 77 s on 16 vCPUs (Intel Xeon).", "r²SCAN single point with density of states (9 atoms, 144 k-points, 1,152-point k-mesh for the density of states, spin-polarised): 22 s on 16 vCPUs (Intel Xeon).", "r²SCAN+SOC single point with density of states (9 atoms, 144 k-points, 1,152-point k-mesh for the density of states): 2.0 min on 16 vCPUs (Intel Xeon).", "Together these used 3.9 vCPU-hours."]}}